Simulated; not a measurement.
{"material": "Pnnm CrB₄(100) on P6/mmm YGa₂(10-11)", "family": "joints between two conductors", "design": {"substrate": "YGa2", "film": "CrB4", "fit": 1}, "method": "One abrupt interface between two stoichiometric slabs in vacuum, at 0 K, with the film strained to the substrate. Indices are on the axes of each space group's standard setting. Each crystal was relaxed beforehand in r²SCAN+rVV10 in VASP. The learned potential PET-MAD ranked its faces and endings, and with D3 chose the arrangement, and but for magnetic metals and some other magnets set the film's thinning and inner displacements and each slab's far face, which DFT holds as they are. r²SCAN+rVV10 in our DFT code (PAW, 480 eV, dipole correction) relaxed up to 6 Å on each side of the interface, and the same atoms of each slab alone, for up to three pairs of endings. The values are those of the pair with the highest work of separation less the cost of its two cuts, which is the potential's less what the bare slabs gain in DFT.", "check_against_measurements": {"summary": "The works were compared with published values for 30 pairs. The 6 pairs of solid elements, whose values rest on estimated surface energies, were 0.27 J/m² off (root mean square), but the 24 of a metal on a carbide, nitride or boride, mostly measured as liquid drops and then raised by 28% (the median by which the solid metals' calculated surface energies exceed their liquids' measured surface tensions), were 1.3 J/m² too high on average, and their differences hardly beat predicting none (1.15 against 1.26 J/m²). The work functions of 41 faces, nearly all of elements, were 0.31 eV off, and 0.11 eV too low on average. Works between other compounds, and the distance, are unchecked. About a fifth of the library was added after this comparison: most of its magnets, ordered alloys and semimetals, every crystal of over 24 atoms, and those with Pr, Nd or a noble gas.", "properties": {"work of separation": {"bar": "missed, with an error in a change of 1.18 J/m², against a bar of 0.45 and 1.44 for predicting no change", "least_change_taken_as_resolved": "1.45 J/m²"}, "contact potential": {"bar": "missed, with an error in a change of 0.41 eV, against a bar of 0.30 and 0.82 for predicting no change", "least_change_taken_as_resolved": "0.45 eV"}}}, "warnings": ["Nothing tests how far the two crystals would react in time, or whether this interface could be grown. Other faces, endings or oxygen contents can give very different values."], "caution": "Some of these results are doubtful; see the notes after them.", "substrate": {"formula": "YGa2", "space_group": "P6/mmm", "lattice_lengths_A": [4.164, 4.164, 4.111], "face": "(10-11)", "cells_in_the_ending": 1, "outer_planes_before_relaxing": "Ga, Y at 0.5 Å, Ga at 0.9 Å, Ga at 2.7 Å", "on_the_relaxed_bare_face": "each element's outermost atom lies at a depth of 0.0 Å for Ga and 0.4 Å for Y", "bare_work_function_eV": 4.16}, "film": {"formula": "CrB4", "space_group": "Pnnm", "lattice_lengths_A": [4.706, 5.452, 2.845], "face": "(100)", "cells_in_the_ending": 1, "outer_planes_before_relaxing": "Cr, B₂ at 0.9 Å, B₂ at 1.4 Å, Cr at 2.4 Å", "on_the_relaxed_bare_face": "each element's outermost atom lies at a depth of 0.0 Å for Cr and 0.8 Å for B", "note": "The lattice lengths are the unstrained crystal's, and the bare levels the strained film's.", "bare_work_function_eV": 3.82}, "fit": "6 cells of CrB₄(100) on 4 of YGa₂(10-11), with [001] along [1-210], in 91.1 Å² and 210 atoms; the film is strained by +0.3% and −2.4% in the plane and +0.5% along its normal", "values": {"work_of_separation_J_per_m2": 4.06, "shortest_distance_across_A": 2.37, "contact_potential_eV": -0.33}, "standard_errors": {}, "definitions": {"work_of_separation_J_per_m2": "The energy to part the interface into two relaxed slabs, with the film still strained.", "shortest_distance_across_A": "The shortest distance between an atom of the substrate and one of the film.", "contact_potential_eV": "The film's work function less the substrate's, on the bare faces that join."}, "search": ["the learned potential PET-MAD, with D3's dispersion, relaxed 48 placings of 3 pairs of endings, and has a work of separation of 3.98 J/m² for this one", "YGa₂ ends, before relaxing and in one cell of its face, in Ga, Y at 0.5 Å, Ga at 0.9 Å, Ga at 2.7 Å", "CrB₄ ends, before relaxing and in one cell of its face, in Cr, B₂ at 0.9 Å, B₂ at 1.4 Å, Cr at 2.4 Å"], "other_endings": ["in the same DFT with CrB₄ ending in B₂, B₂ at 0.7 Å, Cr at 1.6 Å, B₂ at 2.5 Å, which ranks 0.70 J/m² behind: contact potential +1.21 eV and work of separation 3.33 J/m², with a bare work function of 5.37 eV for CrB₄ and B–Ga nearest across (its joined cell's furthest atom, of Ga, moved 0.65 Å)", "in the same DFT with CrB₄ ending in B, B at 0.5 Å, Cr at 1.3 Å, B₂ at 2.2 Å (the cut goes through a plane of B₃, and leaves it partly filled, with B), which ranks 1.13 J/m² behind: contact potential +0.73 eV and work of separation 2.67 J/m², with a bare work function of 4.88 eV for CrB₄ and B–Ga nearest across (its joined cell's furthest atom, of B, moved 1.04 Å)"], "bonding": "shortest distance across 2.37 Å (Cr–Ga, the film's atom first); contacts within 1.17 times their covalent radii and 0.7 Å of both atoms' shortest: Cr–Ga 15.4 per nm² at 2.37–3.03 Å, B–Y 22.0 per nm² at 2.47–2.98 Å", "structure": {"cell_A": [[-8.328, 0.0, 0.0], [0.0, -10.936, 0.0], [0.0, 0.0, 38.4]], "symbols": "Ga Y Ga Ga Y Ga Ga Y Ga Ga Y Ga Ga Y Ga Ga Y Ga Ga Y Ga Ga Y Ga Ga Y Ga Ga Y Ga Ga Y Ga Ga Y Ga Ga Y Ga Ga Y Ga Ga Y Ga Ga Y Ga Ga Y Ga Ga Y Ga Ga Y Ga Ga Y Ga B B B B Cr B B B B Cr B B B B Cr B B B B Cr B B B B Cr B B B B Cr B B B B Cr B B B B Cr B B B B Cr B B B B Cr B B B B Cr B B B B Cr B B B B Cr B B B B Cr B B B B Cr B B B B Cr B B B B Cr B B B B Cr B B B B Cr B B B B Cr B B B B Cr B B B B Cr B B B B Cr B B B B Cr B B B B Cr B B B B Cr B B B B Cr B B B B Cr B B B B Cr B B B B Cr", "substrate_atoms": 60, "positions_from_the_learned_potential_A": [[-4.17, -2.13, 7.36], [-2.09, -4.15, 7.76], [-2.09, -0.99, 8.01], [-4.17, -4.87, 9.94], [-4.16, -1.66, 10.44], [-2.09, -4.03, 10.87], [-2.08, -2.42, 12.66], [-4.16, -4.76, 13.11], [-4.16, -1.63, 13.56], [-4.13, -0.14, 15.55], [-1.95, -2.5, 15.61], [-4.13, -4.57, 16.36], [-3.99, -2.28, 17.6], [-5.67, -4.25, 19.11], [-2.21, -0.8, 18.46], [-2.09, -7.59, 7.36], [-0.01, -9.62, 7.76], [-0.01, -6.46, 8.01], [-2.09, -10.34, 9.94], [-2.08, -7.13, 10.44], [-0.0, -9.49, 10.87], [-0.0, -7.89, 12.66], [-2.08, -10.22, 13.11], [-2.08, -7.09, 13.56], [-2.04, -5.55, 15.51], [-0.12, -7.97, 15.61], [-2.09, -10.03, 16.57], [-2.14, -7.82, 18.11], [-4.74, -9.71, 19.11], [-8.23, -6.31, 18.44], [-0.01, -2.13, 7.36], [-6.26, -4.15, 7.76], [-6.26, -0.99, 8.01], [-0.0, -4.87, 9.94], [-0.0, -1.66, 10.44], [-6.25, -4.03, 10.87], [-6.25, -2.42, 12.66], [-8.33, -4.76, 13.11], [-8.33, -1.63, 13.56], [-0.04, -0.11, 15.54], [-6.29, -2.54, 15.6], [-8.31, -4.56, 16.58], [-8.27, -2.34, 18.1], [-2.21, -4.37, 19.08], [-6.06, -1.11, 18.12], [-6.26, -7.59, 7.36], [-4.17, -9.62, 7.76], [-4.17, -6.46, 8.01], [-6.25, -10.34, 9.94], [-6.25, -7.13, 10.44], [-4.17, -9.49, 10.87], [-4.16, -7.89, 12.66], [-6.25, -10.22, 13.11], [-6.25, -7.09, 13.56], [-6.27, -5.61, 15.55], [-4.12, -8.01, 15.6], [-6.27, -10.04, 16.37], [-6.41, -7.73, 17.6], [-8.2, -9.83, 19.09], [-4.33, -6.58, 18.11], [-5.21, -0.85, 31.04], [-5.21, -8.24, 30.78], [-3.83, -10.85, 30.93], [-3.83, -9.2, 30.51], [-3.82, -1.68, 29.77], [-3.82, -10.56, 29.01], [-3.82, -8.88, 28.66], [-5.21, -0.67, 28.44], [-5.21, -7.85, 28.12], [-5.21, -9.87, 27.38], [-5.21, -0.95, 26.61], [-5.21, -8.11, 26.32], [-3.82, -10.85, 26.07], [-3.82, -9.15, 25.78], [-3.82, -1.67, 25.01], [-3.83, -10.61, 24.24], [-3.83, -8.89, 23.98], [-5.21, -0.7, 23.65], [-5.2, -7.86, 23.43], [-5.2, -9.85, 22.65], [-5.22, -0.89, 21.76], [-5.16, -8.09, 21.45], [-3.78, -10.82, 21.25], [-3.73, -9.06, 21.27], [-3.86, -1.67, 20.19], [-5.21, -6.32, 31.04], [-5.21, -2.77, 30.78], [-3.83, -5.38, 30.93], [-3.83, -3.73, 30.51], [-3.82, -7.15, 29.77], [-3.82, -5.09, 29.01], [-3.82, -3.42, 28.66], [-5.21, -6.13, 28.44], [-5.21, -2.38, 28.12], [-5.21, -4.4, 27.38], [-5.21, -6.41, 26.61], [-5.21, -2.65, 26.32], [-3.82, -5.38, 26.07], [-3.82, -3.68, 25.78], [-3.82, -7.13, 25.01], [-3.83, -5.12, 24.24], [-3.83, -3.41, 23.94], [-5.21, -6.17, 23.65], [-5.22, -2.39, 23.43], [-5.22, -4.38, 22.65], [-5.2, -6.36, 21.76], [-5.26, -2.63, 21.45], [-3.83, -5.33, 21.21], [-3.85, -3.61, 21.1], [-3.62, -7.13, 20.31], [-7.99, -0.85, 31.04], [-7.99, -8.24, 30.78], [-6.6, -10.85, 30.93], [-6.6, -9.2, 30.51], [-6.6, -1.68, 29.77], [-6.6, -10.56, 29.01], [-6.6, -8.88, 28.66], [-7.99, -0.67, 28.44], [-7.99, -7.85, 28.12], [-7.99, -9.87, 27.38], [-7.99, -0.95, 26.61], [-7.99, -8.11, 26.32], [-6.6, -10.85, 26.07], [-6.6, -9.15, 25.78], [-6.6, -1.67, 25.01], [-6.59, -10.59, 24.24], [-6.59, -8.88, 23.94], [-7.98, -0.69, 23.68], [-7.98, -7.86, 23.43], [-7.97, -9.84, 22.67], [-8.0, -0.84, 21.85], [-7.98, -8.11, 21.43], [-6.58, -10.8, 21.21], [-6.56, -9.08, 21.1], [-6.79, -1.67, 20.31], [-7.99, -6.32, 31.04], [-7.99, -2.77, 30.78], [-6.6, -5.38, 30.93], [-6.6, -3.73, 30.51], [-6.6, -7.15, 29.77], [-6.6, -5.09, 29.01], [-6.6, -3.42, 28.66], [-7.99, -6.13, 28.44], [-7.99, -2.38, 28.12], [-7.99, -4.4, 27.38], [-7.99, -6.41, 26.61], [-7.99, -2.65, 26.32], [-6.6, -5.38, 26.07], [-6.6, -3.68, 25.78], [-6.6, -7.13, 25.01], [-6.59, -5.14, 24.24], [-6.58, -3.43, 23.98], [-7.99, -6.17, 23.67], [-7.99, -2.41, 23.52], [-7.99, -4.39, 22.71], [-7.99, -6.38, 21.79], [-8.02, -2.6, 21.71], [-6.64, -5.35, 21.25], [-6.69, -3.6, 21.27], [-6.56, -7.14, 20.19], [-2.44, -0.85, 31.04], [-2.44, -8.24, 30.78], [-1.05, -10.85, 30.93], [-1.05, -9.2, 30.51], [-1.05, -1.68, 29.77], [-1.05, -10.56, 29.01], [-1.05, -8.88, 28.66], [-2.43, -0.67, 28.44], [-2.44, -7.85, 28.12], [-2.44, -9.87, 27.38], [-2.44, -0.95, 26.61], [-2.43, -8.11, 26.32], [-1.05, -10.85, 26.07], [-1.05, -9.15, 25.78], [-1.05, -1.67, 25.01], [-1.04, -10.6, 24.25], [-1.02, -8.89, 23.97], [-2.43, -0.71, 23.67], [-2.43, -7.88, 23.52], [-2.43, -9.86, 22.71], [-2.43, -0.92, 21.79], [-2.4, -8.07, 21.71], [-1.09, -10.8, 21.27], [-1.08, -9.08, 21.22], [-0.92, -1.69, 20.32], [-2.44, -6.32, 31.04], [-2.44, -2.77, 30.78], [-1.05, -5.38, 30.93], [-1.05, -3.73, 30.51], [-1.05, -7.15, 29.77], [-1.05, -5.09, 29.01], [-1.05, -3.42, 28.66], [-2.43, -6.13, 28.44], [-2.44, -2.38, 28.12], [-2.44, -4.4, 27.38], [-2.44, -6.41, 26.61], [-2.43, -2.65, 26.32], [-1.05, -5.38, 26.07], [-1.05, -3.68, 25.78], [-1.05, -7.13, 25.01], [-1.05, -5.13, 24.26], [-1.07, -3.42, 23.97], [-2.44, -6.16, 23.68], [-2.44, -2.39, 23.43], [-2.45, -4.37, 22.67], [-2.42, -6.31, 21.85], [-2.44, -2.64, 21.43], [-1.01, -5.33, 21.27], [-1.01, -3.62, 21.22], [-1.17, -7.15, 20.33]], "relaxed_positions_A": [[-4.17, -2.13, 7.36], [-2.09, -4.15, 7.76], [-2.09, -0.99, 8.01], [-4.17, -4.87, 9.94], [-4.16, -1.66, 10.44], [-2.09, -4.03, 10.87], [-2.08, -2.42, 12.66], [-4.16, -4.76, 13.11], [-4.16, -1.63, 13.56], [-4.11, -0.13, 15.56], [-1.94, -2.48, 15.61], [-4.15, -4.62, 16.41], [-3.97, -2.29, 17.58], [-5.57, -4.16, 19.23], [-2.23, -0.79, 18.45], [-2.09, -7.59, 7.36], [-0.01, -9.62, 7.76], [-0.01, -6.46, 8.01], [-2.09, -10.34, 9.94], [-2.08, -7.13, 10.44], [-0.0, -9.49, 10.87], [0.0, -7.89, 12.66], [-2.08, -10.22, 13.11], [-2.08, -7.09, 13.56], [-2.04, -5.55, 15.54], [-0.14, -7.95, 15.61], [-2.09, -9.99, 16.62], [-2.16, -7.73, 18.23], [-4.84, -9.63, 19.23], [-8.19, -6.26, 18.45], [-0.01, -2.13, 7.36], [-6.26, -4.15, 7.76], [-6.26, -0.99, 8.01], [-0.0, -4.87, 9.94], [-0.0, -1.66, 10.44], [-6.25, -4.03, 10.87], [-6.25, -2.42, 12.66], [-8.33, -4.76, 13.11], [-8.33, -1.63, 13.56], [-0.04, -0.09, 15.54], [-6.29, -2.53, 15.62], [-8.32, -4.52, 16.62], [-8.26, -2.26, 18.23], [-2.22, -4.31, 19.19], [-5.98, -1.12, 18.16], [-6.26, -7.59, 7.36], [-4.17, -9.62, 7.76], [-4.17, -6.46, 8.01], [-6.25, -10.34, 9.94], [-6.25, -7.13, 10.44], [-4.17, -9.49, 10.87], [-4.16, -7.89, 12.66], [-6.25, -10.22, 13.11], [-6.25, -7.09, 13.56], [-6.3, -5.6, 15.56], [-4.12, -7.99, 15.62], [-6.27, -10.09, 16.41], [-6.44, -7.76, 17.58], [-8.19, -9.77, 19.19], [-4.42, -6.59, 18.16], [-5.21, -0.72, 31.09], [-5.21, -8.1, 30.83], [-3.82, -10.71, 30.98], [-3.82, -9.06, 30.56], [-3.82, -1.54, 29.83], [-3.82, -10.42, 29.06], [-3.82, -8.74, 28.72], [-5.21, -0.53, 28.49], [-5.21, -7.71, 28.17], [-5.21, -9.73, 27.43], [-5.21, -0.81, 26.66], [-5.21, -7.97, 26.38], [-3.82, -10.71, 26.12], [-3.82, -9.01, 25.83], [-3.82, -1.53, 25.06], [-3.82, -10.47, 24.28], [-3.83, -8.76, 24.02], [-5.2, -0.57, 23.67], [-5.2, -7.73, 23.48], [-5.19, -9.71, 22.69], [-5.21, -0.73, 21.78], [-5.18, -7.93, 21.54], [-3.76, -10.67, 21.31], [-3.73, -8.89, 21.3], [-3.84, -1.54, 20.25], [-5.21, -6.18, 31.09], [-5.21, -2.63, 30.83], [-3.82, -5.24, 30.98], [-3.82, -3.59, 30.56], [-3.82, -7.01, 29.83], [-3.82, -4.95, 29.06], [-3.82, -3.28, 28.72], [-5.21, -5.99, 28.49], [-5.21, -2.24, 28.17], [-5.21, -4.26, 27.43], [-5.21, -6.28, 26.66], [-5.21, -2.51, 26.38], [-3.82, -5.24, 26.12], [-3.82, -3.54, 25.83], [-3.82, -6.99, 25.06], [-3.82, -4.99, 24.27], [-3.82, -3.28, 24.0], [-5.21, -6.03, 23.67], [-5.21, -2.26, 23.48], [-5.22, -4.24, 22.69], [-5.21, -6.2, 21.78], [-5.23, -2.46, 21.54], [-3.82, -5.18, 21.29], [-3.84, -3.45, 21.18], [-3.7, -6.99, 20.38], [-7.98, -0.72, 31.09], [-7.98, -8.1, 30.83], [-6.6, -10.71, 30.98], [-6.6, -9.06, 30.56], [-6.59, -1.54, 29.83], [-6.59, -10.42, 29.06], [-6.59, -8.74, 28.72], [-7.98, -0.53, 28.49], [-7.98, -7.71, 28.17], [-7.98, -9.73, 27.43], [-7.98, -0.81, 26.66], [-7.98, -7.97, 26.38], [-6.59, -10.71, 26.12], [-6.59, -9.01, 25.83], [-6.59, -1.53, 25.06], [-6.59, -10.46, 24.27], [-6.59, -8.75, 24.0], [-7.98, -0.56, 23.7], [-7.97, -7.72, 23.48], [-7.98, -9.71, 22.71], [-8.0, -0.69, 21.82], [-7.97, -7.96, 21.53], [-6.59, -10.65, 21.29], [-6.57, -8.92, 21.18], [-6.71, -1.52, 20.38], [-7.98, -6.18, 31.09], [-7.98, -2.63, 30.83], [-6.6, -5.24, 30.98], [-6.6, -3.59, 30.56], [-6.59, -7.01, 29.83], [-6.59, -4.95, 29.06], [-6.59, -3.28, 28.72], [-7.98, -5.99, 28.49], [-7.98, -2.24, 28.17], [-7.98, -4.26, 27.43], [-7.98, -6.28, 26.66], [-7.98, -2.51, 26.38], [-6.59, -5.24, 26.12], [-6.59, -3.54, 25.83], [-6.59, -6.99, 25.06], [-6.59, -5.0, 24.28], [-6.59, -3.29, 24.02], [-7.98, -6.03, 23.7], [-7.99, -2.28, 23.54], [-7.98, -4.25, 22.76], [-7.97, -6.24, 21.84], [-8.01, -2.43, 21.71], [-6.65, -5.2, 21.31], [-6.68, -3.42, 21.3], [-6.57, -7.01, 20.25], [-2.43, -0.72, 31.09], [-2.43, -8.1, 30.83], [-1.04, -10.71, 30.98], [-1.05, -9.06, 30.56], [-1.04, -1.54, 29.83], [-1.04, -10.42, 29.06], [-1.04, -8.74, 28.72], [-2.43, -0.53, 28.49], [-2.43, -7.71, 28.17], [-2.43, -9.73, 27.43], [-2.43, -0.81, 26.66], [-2.43, -7.97, 26.38], [-1.04, -10.71, 26.12], [-1.04, -9.01, 25.83], [-1.04, -1.53, 25.06], [-1.04, -10.46, 24.29], [-1.02, -8.76, 24.01], [-2.43, -0.57, 23.7], [-2.42, -7.74, 23.55], [-2.43, -9.72, 22.76], [-2.44, -0.77, 21.84], [-2.4, -7.89, 21.71], [-1.09, -10.66, 21.33], [-1.08, -8.92, 21.27], [-1.0, -1.54, 20.4], [-2.43, -6.18, 31.09], [-2.43, -2.63, 30.83], [-1.04, -5.24, 30.98], [-1.05, -3.59, 30.56], [-1.04, -7.01, 29.83], [-1.04, -4.95, 29.06], [-1.04, -3.28, 28.72], [-2.43, -5.99, 28.49], [-2.43, -2.24, 28.17], [-2.43, -4.26, 27.43], [-2.43, -6.28, 26.66], [-2.43, -2.51, 26.38], [-1.04, -5.24, 26.12], [-1.04, -3.54, 25.83], [-1.04, -6.99, 25.06], [-1.05, -4.99, 24.29], [-1.06, -3.29, 24.01], [-2.43, -6.03, 23.7], [-2.44, -2.26, 23.48], [-2.43, -4.24, 22.71], [-2.41, -6.15, 21.82], [-2.44, -2.49, 21.53], [-0.99, -5.19, 21.33], [-1.0, -3.45, 21.27], [-1.09, -7.01, 20.4]], "largest_force_eV_per_A": 0.07}, "notes_on_the_results": {"warnings": ["The joined cell has rearranged, moving an atom of Ga in YGa₂ by 1.6 Å, and another search could end elsewhere."]}, "run_times": ["structure search with the learned potential PET-MAD and D3 (210 atoms): 614 s on 16 vCPUs (AMD EPYC).", "r²SCAN+rVV10 relaxation of a slab in our DFT code, 7 runs (60 to 210 atoms): 63 to 751 s each on 16 vCPUs (AMD EPYC, Intel Xeon).", "r²SCAN+rVV10 single point of a slab in our DFT code, 7 runs (60 to 210 atoms): 53 to 601 s each on 16 vCPUs (AMD EPYC, Intel Xeon)."]}